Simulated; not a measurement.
{"formula": "KLaO2", "space_group": "R-3m", "property": "quasiparticle band gap", "method": {"name": "G₀W₀ from r²SCAN, without phonons or spin–orbit coupling, but for the values that name the coupling", "program": "dft", "known_error": "In our tests on 25 oxides such as SnO₂, CaO and LaAlO₃, G₀W₀ from r²SCAN missed 12 measured band gaps by 0.4 eV on average, either way, and lay 0.3 above 13 edges of absorption."}, "notes": ["r²SCAN puts the empty f levels of La among the d levels and mixes the two, which GW on fixed orbitals can't undo. Where those states form the conduction bottom, the gap can come out too wide. In our tests on eleven such crystals, a start from HSE06 gave from 0.7 eV less to 0.5 more than one from r²SCAN, and 0.2 less in the median, where in other wide gaps it gives 0.2 to 0.5 more.", "For the gap with spin–orbit coupling, each band edge is moved as the coupling moves it in r²SCAN.", "Excitons absorb light below this gap: by some tens of meV in a covalent semiconductor, by up to several tenths of an eV in an oxide, and by 1 to 4 eV where molecular ions or separate groups, such as NO₂⁻ or VO₄³⁻, hold them.", "The DFT code gives the quasiparticle levels, and our own scripts extrapolate them in plane waves and k-points and interpolate them onto a denser mesh of k-points.", "Coordinates of k are in the reciprocal axes of the conventional cell."], "caution": "Some of these results are doubtful; see the notes after them.", "structure": {"cell": {"a": 3.717, "c": 18.651}, "sites": [["K", "3a", 0, 0, 0], ["La", "3b", 0, 0, 0.5], ["O", "6c", 0, 0, 0.2311]], "relaxed_in": "r²SCAN", "starting_structure": "a measured one from the Crystallography Open Database"}, "values": {"band_gap_eV": 5.87, "gap_type": "direct, or nearly so", "valence_top_at": "zone-boundary point k = (0, 0.5, 1)", "conduction_bottom_at": "zone-boundary point k = (0, 0.5, 1)", "least_direct_gap_eV": 5.87, "numerical_error_eV": 0.08, "quasiparticle_weight_at_valence_top": 0.76, "quasiparticle_weight_at_conduction_bottom": 0.84, "gap_between_the_same_states_in_r²SCAN_eV": 4.24, "gap_between_the_same_states_with_bare_exchange_eV": 13.2, "band_gap_with_spin_orbit_eV": 5.79, "least_direct_gap_with_spin_orbit_eV": 5.79}, "ground_state": {"method": "r²SCAN", "program": "dft", "energy_above_hull_meV_per_atom": 0, "band_gap_eV": 4.24, "magnetic_order": "none"}, "notes_on_the_results": {"notes": ["Other k-points, in another valley or along a flat band, lie so near an edge in energy that whether the gap is direct is too close to tell. Taken at face value, the valence band is 0.03 eV lower at a point near k = (0.34, 0.31, 0.58) than at the zone-boundary point k = (0, 0.5, 1).", "On 128 k-points, with the screening and the empty bands cut off at 100 eV, G₀W₀'s gap is an unconverged 5.36 eV. Extrapolating the mesh, from 32 and 128 points, changes that by 0.00 eV. Extrapolating the basis, by runs with harder PAW files and cutoffs of up to 400 eV on a coarser mesh, and by a remainder that is fitted to higher cutoffs in small cells, changes it by +0.51 eV. The numerical error is about ±0.08 eV, mostly from the basis."]}, "run_times": {"this_property": ["G₀W₀@r²SCAN quasiparticle energies with their ground state, 5 runs (4 atoms): from 7 s (16 k-points, 185 bands, 100 eV screening cutoff) to 26 s (128 k-points, 185 bands, 100 eV screening cutoff) on 4 vCPUs (Intel Xeon), summing to 75 s.", "G₀W₀@r²SCAN quasiparticle energies with their ground state (4 atoms, 16 k-points, 1,367 bands, 400 eV screening cutoff): 17 s on 16 vCPUs (AMD EPYC).", "r²SCAN single point with band energies (4 atoms, 108 k-points, bands at 12 k-points): 4 s on 4 vCPUs (Intel Xeon).", "r²SCAN+SOC single point with band energies (4 atoms, 108 k-points, with a search for the band edges over many further k-points): 10 s on 4 vCPUs (Intel Xeon).", "Together these used 10 vCPU-minutes."]}}